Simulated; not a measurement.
{"conductor": "Mo (bcc)", "boundary": "Σ9 (7 7 10)/(-1 -1 14)[1-10] asymmetric tilt boundary", "disorientation_deg": 38.9, "series": ["The resistance of grain boundaries in Mo (bcc): the misorientation of the (114) twin, on other planes through [1-10]", "The resistance of the Σ9 (7 7 10)/(-1 -1 14)[1-10] asymmetric tilt boundary in cubic conductors"], "method": "Landauer transmission at zero bias between two semi-infinite perfect crystals, from plane-wave PAW DFT in our DFT code, in r²SCAN, PBEsol and LAK (the meta-GGA of Lebeda, Aschebrock and Kümmel), all on one structure. The junction's potential comes from a slab of 218 atoms, with about 15 Å or more of each crystal, k-points that span 38 Å or more, a Gaussian smearing of 0.1 eV and no search for lower electronic states. Each crystal's potential comes from a bulk run of its own. The plane waves fade out smoothly around 450 eV in r²SCAN, 300 eV in PBEsol and 570 eV in LAK. The conductance per area, G, is averaged over the electrons' energies at 300 K, with the atoms at rest, and is summed over 366 inequivalent k-points in r²SCAN, which the program refined. With G₁ and G₂ the perfect crystals' ballistic conductances, the specific resistance is 1/G − (1/G₁ + 1/G₂)/2, a formula that takes the arriving electrons' directions to be randomised. 1 fΩ m² is 10⁻¹⁵ Ω m². In r²SCAN, PBEsol and LAK we left out the program's second self-consistent run, at 300 K and on refined k-points.", "structure_found_by": "The clean boundary is flat, ordered and at 0 K. 1,646 trials on interatomic potentials, ranked by the learned potential PET-MAD, proposed its forms. r²SCAN relaxed the best in a periodic bicrystal, whose boundaries are about 13 Å apart, and this is the lowest that ended soundly, or the simplest that ties with it. It was then set between two perfect crystals at r²SCAN's lattice, which were held at the offset of that bicrystal's grains, and r²SCAN relaxed the 19 Å between them again, in a slab with about 7 Å or more of each.", "tests": "On 15 ordered grain boundaries in 11 conductors, 25 Å of each crystal in the slab changed the resistance by at most 0.5%. Relaxing a region about 10 Å thicker around each of those boundaries changed its resistance by at most 2%. As a second code, SIESTA with TBtrans repeated 200 of our smaller ordered boundaries in PBEsol, on the same structures and by the same formula. Of those, 95 had a guest, and 183 were drawn at random. It gave no result on 2 more. Our DFT code's whole resistance differed from SIESTA's by a median 1.3%, and by at most 20%.", "lab_check": "This method missed its lab check. As a share of what measured polycrystals show for each boundary crossed, which is itself uncertain by up to twofold, the median resistance of clean coincidence boundaries was about 90% in Al, 20% in Cu and 20% in Ni. Against less certain measurements it was about 50% in Au and 80% in Mo. Aluminium's coherent twin resisted 9 times as much as in its one measurement, in each of two programs. Earlier studies by this method missed too, as real boundaries in bulk metals resisted more than the calculated ones.", "doubts": ["Some of these results are doubtful; see the notes after them."], "results": {"r²SCAN": {"specific_resistance_fOhm_m2": 1.18, "conductance_per_fOhm_m2": 0.5011, "perfect_crystal's_ballistic_conductance_per_fOhm_m2": {"lower grain": 1.2, "upper grain": 1.23}, "percent_of_channels_reflected": {"lower grain": 58.4, "upper grain": 59.4}, "percent_that_must_reflect_for_want_of_a_channel_at_the_same_wavevector_of_this_cell": {"lower grain": 6.0, "upper grain": 8.0}, "program's_estimate_of_the_k_sum's_error_in_the_conductance_percent": 0.8}, "PBEsol": {"specific_resistance_fOhm_m2": 1.12, "conductance_per_fOhm_m2": 0.5226, "perfect_crystal's_ballistic_conductance_per_fOhm_m2": {"lower grain": 1.25, "upper grain": 1.27}, "percent_of_channels_reflected": {"lower grain": 58.1, "upper grain": 58.9}, "percent_that_must_reflect_for_want_of_a_channel_at_the_same_wavevector_of_this_cell": {"lower grain": 6.0, "upper grain": 8.0}, "program's_estimate_of_the_k_sum's_error_in_the_conductance_percent": 0.8}, "LAK": {"specific_resistance_fOhm_m2": 1.25, "conductance_per_fOhm_m2": 0.4764, "perfect_crystal's_ballistic_conductance_per_fOhm_m2": {"lower grain": 1.16, "upper grain": 1.19}, "percent_of_channels_reflected": {"lower grain": 58.9, "upper grain": 60.1}, "percent_that_must_reflect_for_want_of_a_channel_at_the_same_wavevector_of_this_cell": {"lower grain": 5.0, "upper grain": 8.0}, "program's_estimate_of_the_k_sum's_error_in_the_conductance_percent": 0.8}}, "range_across_methods_as_percent_of_their_mean": 11.0, "resistivity_that_one_such_boundary_across_a_line_every_10_nm_would_add_uOhm_cm": {"r²SCAN": 11.8, "PBEsol": 11.2, "LAK": 12.5}, "copper_calculated_likewise": {"boundary": "Σ5 (210)[001] symmetric tilt boundary", "specific_resistance_fOhm_m2": {"r²SCAN": 0.142, "PBEsol": 0.14, "LAK": 0.146}, "this_boundary's_over_that": {"r²SCAN": 8.3, "PBEsol": 8.0, "LAK": 8.6}}, "the_boundary": {"about": "In r²SCAN, for the clean boundary in the periodic bicrystal. A bond joins atoms within 3.8 Å. An atom is disturbed if its neighbours lie, as a root mean square, over a tenth of the shortest bond from their places in either grain.", "lattice_constants_A": [3.151, 3.151, 3.151], "energy_J_m2": 2.264, "excess_volume_A3_per_A2": 0.29, "repeat's_area_A2": 69.8, "the_boundary's_plane_is": "no mirror or glide plane", "disturbed_atoms_per_nm2": 34.4, "net_bonds_missing_per_nm2": 12.9, "shortest_distances_A": {"bicrystal": {"Mo–Mo": 2.42}, "bulk": {"Mo–Mo": 2.73}}}, "its_electrons": {"method": "r²SCAN", "percent_reflected_at_0.15_eV_below_the_Fermi_level_at_it_and_0.15_eV_above": [58, 59, 60], "least_and_most_Bader_charge_e": {"between_the_crystals": {"Mo": [-0.23, 0.21]}, "in_the_lower_crystal": {"Mo": 0.0}}}, "structure": {"repeat_in_the_plane_A": [[4.4559, 0.0, 0.0], [0.0, 15.6749, 0.0]], "lower_crystal": {"fills_the_heights_below_A": 3.811, "vectors_A": [[-4.4559, 0.0, 0.0], [0.0, -15.6749, 0.0], [2.2279, -6.4916, 0.2239]], "atoms_A": [["Mo", 1.114, 11.083, 6.61]]}, "atoms_between_A": [["Mo", 1.114, 10.61, 3.927], ["Mo", 3.342, 4.116, 4.156], ["Mo", 1.114, 13.312, 4.373], ["Mo", 3.342, 6.793, 4.607], ["Mo", 1.114, 0.329, 4.827], ["Mo", 3.342, 9.49, 5.024], ["Mo", 1.114, 3.006, 5.272], ["Mo", 3.342, 12.196, 5.47], ["Mo", 1.114, 5.678, 5.713], ["Mo", 3.342, 14.904, 5.936], ["Mo", 1.114, 8.367, 6.152], ["Mo", 3.342, 1.905, 6.407], ["Mo", 1.114, 11.071, 6.575], ["Mo", 3.342, 4.563, 6.864], ["Mo", 1.114, 13.79, 7.047], ["Mo", 3.342, 7.258, 7.264], ["Mo", 1.114, 0.817, 7.536], ["Mo", 3.342, 9.954, 7.696], ["Mo", 1.114, 3.476, 7.995], ["Mo", 3.342, 12.686, 8.135], ["Mo", 1.114, 6.144, 8.422], ["Mo", 3.342, 15.385, 8.654], ["Mo", 1.114, 8.832, 8.823], ["Mo", 3.342, 2.371, 9.154], ["Mo", 1.114, 11.537, 9.217], ["Mo", 3.342, 5.052, 9.552], ["Mo", 1.114, 14.288, 9.703], ["Mo", 3.342, 7.741, 9.977], ["Mo", 1.114, 1.276, 10.261], ["Mo", 3.342, 10.416, 10.288], ["Mo", 1.114, 3.956, 10.753], ["Mo", 3.342, 13.159, 10.796], ["Mo", 1.114, 6.621, 11.01], ["Mo", 3.342, 0.154, 11.484], ["Mo", 1.114, 9.259, 11.583], ["Mo", 1.114, 12.006, 11.751], ["Mo", 3.342, 2.919, 11.847], ["Mo", 3.342, 5.517, 12.232], ["Mo", 1.114, 14.533, 12.292], ["Mo", 3.342, 8.222, 12.661], ["Mo", 3.342, 10.877, 12.779], ["Mo", 1.114, 1.872, 12.952], ["Mo", 1.114, 6.73, 13.565], ["Mo", 3.342, 13.439, 13.835], ["Mo", 1.114, 11.037, 14.163], ["Mo", 3.342, 1.969, 14.478], ["Mo", 1.114, 15.541, 14.486], ["Mo", 1.114, 4.226, 14.54], ["Mo", 3.342, 6.475, 14.984], ["Mo", 1.114, 8.716, 15.203], ["Mo", 3.342, 10.954, 15.549], ["Mo", 1.114, 13.181, 15.617], ["Mo", 3.342, 15.369, 15.893], ["Mo", 1.114, 1.954, 16.062], ["Mo", 3.342, 4.114, 16.152], ["Mo", 1.114, 6.309, 16.493], ["Mo", 3.342, 8.533, 16.736], ["Mo", 1.114, 10.756, 17.079], ["Mo", 3.342, 13.002, 17.201], ["Mo", 1.114, 15.206, 17.472], ["Mo", 3.342, 1.764, 17.631], ["Mo", 1.114, 3.967, 17.797], ["Mo", 3.342, 6.165, 18.072], ["Mo", 1.114, 8.375, 18.328], ["Mo", 3.342, 10.609, 18.583], ["Mo", 1.114, 12.836, 18.774], ["Mo", 3.342, 15.062, 18.99], ["Mo", 1.114, 1.605, 19.204], ["Mo", 3.342, 3.816, 19.366], ["Mo", 1.114, 6.012, 19.642], ["Mo", 3.342, 8.226, 19.865], ["Mo", 1.114, 10.445, 20.145], ["Mo", 3.342, 12.674, 20.333], ["Mo", 1.114, 14.899, 20.573], ["Mo", 3.342, 1.438, 20.771], ["Mo", 1.114, 3.652, 20.982], ["Mo", 3.342, 5.855, 21.222], ["Mo", 1.114, 8.07, 21.458], ["Mo", 3.342, 10.29, 21.69], ["Mo", 1.114, 12.511, 21.907], ["Mo", 3.342, 14.733, 22.123], ["Mo", 1.114, 1.272, 22.34], ["Mo", 3.342, 3.489, 22.547], ["Mo", 1.114, 5.701, 22.783]], "upper_crystal": {"fills_the_heights_above_A": 22.906, "vectors_A": [[4.4559, 0.0, 0.0], [0.0, 15.6749, 0.0], [-2.2279, 2.2167, 0.2239]], "atoms_A": [["Mo", 3.342, 8.238, 19.883]]}}, "notes_on_the_results": {"doubts": ["In the transmission's longer slab r²SCAN leaves a force of 0.14 eV/Å on a relaxed atom."]}, "run_times": ["r²SCAN relaxation between two leads, in our DFT code (146 atoms): 429 s on 32 vCPUs (AMD EPYC).", "r²SCAN transmission in our DFT code (218 atoms): 10,163 s on 32 vCPUs (Intel Xeon).", "PBEsol transmission in our DFT code (218 atoms): 8,696 s on 32 vCPUs (Intel Xeon).", "LAK transmission in our DFT code (218 atoms): 25,485 s on 32 vCPUs (Intel Xeon)."]}